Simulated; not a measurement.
{"formula": "Pb2PdBr6", "space_group": "P2_1/c", "property": "electric field gradients and quadrupole couplings", "method": {"name": "r²SCAN+rVV10", "program": "dft", "known_error": "In our tests on 74 crystals, 83 quadrupole couplings of various elements lay typically 10% from the measured ones, and within 25% four times in five, though small ones can be far off."}, "notes": ["The gradients are for atoms at rest. Vzz is the tensor's principal value of largest size. A coupling is the size of eQVzz/h, for the isotope's tabulated quadrupole moment Q (Stone, IAEA, INDC(NDS)-0833, 2021). A site's number counts its element's sites in the structure's order.", "Spin–orbit coupling is left out, which can move the gradients at and beside Pb. In our tests it moved some heavy elements' by next to nothing, and Bi's in Bi₂Se₃ by over half.", "We haven't compared a gradient at Pb with measurement, so the known error doesn't cover it.", "The remaining notes are on the crystal's structure and ground state.", "In our tests on compounds of Rh, Ir, Pd, Pt or Au with oxygen or a halogen, the gap in r²SCAN+rVV10 was typically 30 to 50% narrower than HSE06's, which may itself be too wide."], "structure": {"cell": {"a": 9.493, "b": 6.612, "c": 8.338, "beta": 90.5}, "sites": [["Pb", "4e", 0.2771, 0.0459, 0.6174], ["Pd", "2a", 0, 0, 0], ["Br", "4e", 0.0537, 0.193, 0.3453], ["Br", "4e", 0.2452, 0.6156, 0.4737], ["Br", "4e", 0.4418, 0.1466, 0.327]], "relaxed_in": "r²SCAN+rVV10", "starting_structure": "a calculated one from the Materials Project"}, "values": {"sites": {"Pb": {"Vzz_1e21_V_per_m2": 7.74, "asymmetry": 0.79}, "Pd": {"Vzz_1e21_V_per_m2": null}, "Br1": {"Vzz_1e21_V_per_m2": 31.5, "asymmetry": 0.13, "Vzz_axis": "towards a neighbouring Pd", "isotope": "79Br", "quadrupole_coupling_size_MHz": 235, "highest_NQR_line_MHz": 118}, "Br2": {"Vzz_1e21_V_per_m2": 29.4, "asymmetry": 0.57, "Vzz_axis": "towards a neighbouring Pd", "isotope": "79Br", "quadrupole_coupling_size_MHz": 220, "highest_NQR_line_MHz": 116}, "Br3": {"Vzz_1e21_V_per_m2": -20.9, "asymmetry": 0.27, "Vzz_axis": "at 90° to its shortest bond (to Pb)", "isotope": "79Br", "quadrupole_coupling_size_MHz": 156, "highest_NQR_line_MHz": 78.9}}}, "ground_state": {"method": "r²SCAN+rVV10", "program": "dft", "energy_above_hull_meV_per_atom": 1, "magnetic_order": "none"}, "notes_on_the_results": {"notes": ["In 10²¹ V/m², Vzz comes out as −19.6 (asymmetry 0.03) at Pd. That isn't given as a value, since it's what is left of large parts that cancel, on which our codes have disagreed.", "By Löwdin's projections, Br1's p orbital along the axis of Vzz holds 1.62 electrons, and the two across it 1.86 each on average; Br2's p orbital along the axis of Vzz holds 1.61 electrons, and the two across it 1.85 each on average; Br3's p orbital along the axis of Vzz holds 1.94 electrons, and the two across it 1.72 each on average. These counts move charge from anions to cations, so they compare only between sites with like neighbours, and to about 0.03 electron. In our tests such counts followed large changes of a gradient, but not always those of about 10%."]}, "run_times": {"this_property": ["r²SCAN+rVV10 single point with electric field gradients (18 atoms, 72 k-points): 13 s on 16 vCPUs (AMD EPYC).", "r²SCAN+rVV10 single point (18 atoms, 72 k-points): 18 s on 16 vCPUs (AMD EPYC).", "Together these used 8.3 vCPU-minutes."]}}